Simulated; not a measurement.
{"formula": "CaMgS2", "space_group": "Cmcm", "property": "Bader charges", "method": {"name": "r²SCAN, with Bader's analysis of the density", "program": "our DFT code", "known_error": "In our tests on over 100 crystals, our DFT code's and VASP's mean charges of an element differed by 0.01 e in the median, and by about 0.3 e at most, in perchlorates, where our DFT code's match a calculation with all the electrons."}, "notes": ["A Bader charge is not an oxidation state: in a salt it's usually smaller, and in an alloy it also counts how the atoms share the space.", "Our own script averages the atoms' charges, and gives any maximum of the density on a bond between two like atoms of a non-metal or metalloid to those atoms.", "The remaining notes are on the crystal's structure and ground state.", "The gap in r²SCAN is typically 20 to 30% too narrow, by our tests."], "caution": "The crystal's structure or ground state is in some doubt; see the notes after the results.", "values": {"mean_charges_e": {"Ca": 1.51, "Mg": 1.7, "S": -1.6}, "mean_basin_volumes_Å3": {"Ca": 12.9, "Mg": 6.4, "S": 34.9}}, "structure": {"cell": {"a": 4.065, "b": 15.87, "c": 5.525}, "sites": [["Ca", "4c", 0, 0.1842, 0.25], ["Mg", "4c", 0, 0.42, 0.25], ["S", "4c", 0, 0.572, 0.25], ["S", "4c", 0, 0.8201, 0.25]], "relaxed_in": "r²SCAN", "starting_structure": "a calculated one from the Alexandria database"}, "ground_state": {"method": "r²SCAN", "program": "our DFT code", "energy_above_hull_meV_per_atom": 96, "magnetic_order": "none"}, "notes_on_the_results": {"notes": ["The remaining notes are on the crystal's structure and ground state.", "Another structure of this formula, one from the Materials Project in space group R-3m, lies 67 meV per atom below the crystal."]}, "run_times": {"this_property": ["Our DFT code, r²SCAN single point with Bader charges (8 atoms, 216 k-points): 12 s on 4 vCPUs (Intel Xeon)."]}}